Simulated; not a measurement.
{"formula": "MnPt6Al5", "space_group": "C2/m", "property": "Bader charges", "method": {"name": "r²SCAN, with Bader's analysis of the density", "program": "our DFT code", "known_error": "In our tests on over 100 crystals, our DFT code's and VASP's mean charges of an element differed by 0.01 e in the median, and by about 0.3 e at most, in perchlorates, where our DFT code's match a calculation with all the electrons."}, "notes": ["Sites are numbered by element in the order of the structure's list, and are given only where an element's atoms differ by 0.05 e or more.", "A Bader charge is not an oxidation state: in a salt it's usually smaller, and in an alloy it also counts how the atoms share the space.", "Our own script averages the atoms' charges, and gives any maximum of the density on a bond between two like atoms of a non-metal or metalloid to those atoms.", "Electrons between the atoms, as in an electride, count as an atom's unless the density has a maximum there.", "The values leave out spin–orbit coupling.", "The remaining notes are on the crystal's structure and ground state.", "r²SCAN can give a metal moments that are too large, or that the real one lacks, and can choose the wrong order."], "values": {"mean_charges_e": {"Mn": 0.93, "Pt": -1.93, "Al": 2.13}, "charges_of_unlike_sites_e": {"Al1": 2.21, "Al2": 2.03, "Al3": 2.18}, "mean_basin_volumes_Å3": {"Mn": 10.6, "Pt": 22.9, "Al": 5.1}}, "structure": {"cell": {"a": 12.816, "b": 6.72, "c": 4.172, "beta": 104.61}, "sites": [["Mn", "2a", 0, 0, 0], ["Pt", "4h", 0, 0.2706, 0.5], ["Pt", "8j", 0.1691, 0.2664, 0.1727], ["Al", "2b", 0, 0.5, 0], ["Al", "4i", 0.1575, 0, 0.656], ["Al", "4i", 0.3263, 0, 0.3226]], "relaxed_in": "r²SCAN", "starting_structure": "a calculated one from the Alexandria database"}, "ground_state": {"method": "r²SCAN", "program": "our DFT code", "energy_above_hull_meV_per_atom": 82, "magnetic_order": "antiferromagnetic"}, "run_times": {"this_property": ["Our DFT code, r²SCAN single point with Bader charges (24 atoms, 288 k-points, spin-polarised): 79 s on 16 vCPUs (Intel Xeon)."]}}